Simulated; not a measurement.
{"formula": "Rb4KNp3O12", "space_group": "Im-3m", "property": "effective masses", "method": {"name": "r²SCAN without spin–orbit coupling or phonons, as the bare bands' conductivity masses, averaged over each edge's carriers at 300 K", "program": "The DFT code and BoltzTraP2 26.3.1"}, "notes": ["The distance to the next band is the least at one k-point, among the states within 0.1 eV of the edge.", "The moments are held in their order, which a real crystal may have lost at 300 K. Another order, even of nearly the same energy, can halve or double a heavy mass.", "Values are capped at 50 mₑ. A heavier mass is only rough, and the interpolation's noise can make it far too light.", "In reality an actinide's 5f bands are much changed by spin–orbit coupling and by correlation, which are left out, so the figures for any edge that is made of them are only a rough guide.", "The remaining notes are on the crystal's structure and ground state.", "A partly filled 5f shell has several states in r²SCAN, and a calculation can end in one that is up to 0.1 eV per atom above the lowest, with another gap and another ranking of the magnetic orders.", "The ground state's moments on neptunium are the spins alone, without the orbital moments that spin–orbit coupling brings. The real moments on neptunium, and their order, may be quite different, or they may vanish.", "r²SCAN puts the filled 5f levels of neptunium too high and the empty ones too low, so the real gap may be much wider than r²SCAN's, as it was by 1.5 to 2 eV in our tests of three dioxides.", "With spin–orbit coupling a gap in r²SCAN is usually too narrow, so it needn't be nearer the real one than the gap without.", "r²SCAN can choose the wrong magnetic order, or give one to a crystal that really has none."], "caution": "Some of these results are doubtful; see the notes after them.", "values": {"electron_mass_mₑ": "over 50", "electron_density_of_states_mass_mₑ": 25, "effective_density_of_conduction_states_at_300_K_per_cm3": 3.1e+21, "conduction_bottom_at": "H", "distance_to_the_next_conduction_band_of_its_spin_eV": 0.45, "hole_mass_mₑ": "over 50", "hole_density_of_states_mass_mₑ": 27, "effective_density_of_valence_states_at_300_K_per_cm3": 3.4e+21, "valence_top_at": "Γ", "distance_to_the_next_valence_band_of_its_spin_eV": 0.6}, "structure": {"cell": {"a": 8.771}, "sites": [["Rb", "8c", 0.25, 0.25, 0.25], ["K", "2a", 0, 0, 0], ["Np", "6b", 0, 0.5, 0.5], ["O", "12d", 0.25, 0, 0.5], ["O", "12e", 0.2897, 0, 0]], "relaxed_in": "r²SCAN", "starting_structure": "a calculated one from the Alexandria database"}, "ground_state": {"method": "r²SCAN", "program": "dft", "energy_above_hull_meV_per_atom": 0, "magnetic_order": "antiferromagnetic"}, "notes_on_the_results": {"notes": ["Electrons, whose edge lies at H: 270 mₑ in all directions. Their density-of-states mass, with all bands and valleys, is 24.6 mₑ. At the edge's own wavevector, the next band of its spin lies 0.58 eV higher. Among the states within 0.1 eV of the edge, that vertical distance falls to about 0.45 eV.", "Holes, whose edge lies at Γ: 360 mₑ in all directions. Their density-of-states mass, with all bands and valleys, is 26.6 mₑ. At the edge's own wavevector, the next band of its spin lies 0.62 eV lower. Among the states within 0.1 eV of the edge, that vertical distance falls to about 0.60 eV.", "HSE06 puts the valence top at N, so the holes' masses may differ from these.", "The gap of these bands, 0.57 eV, is well under HSE06's, 2.86, so their edges may be other states than the real ones, or have other shapes.", "The remaining notes are on the crystal's structure and ground state.", "A distortion to a lower symmetry shifts atoms by up to 0.07 Å, which is averaged out in the structure that is given."], "on_the_method": {"known_error": "We have no test on magnets or on bands as narrow as its electrons' and holes', whose masses depend strongly on the functional, and whose real carriers often hop as small polarons."}}, "run_times": {"this_property": ["r²SCAN single point with band energies, 4 runs (20 atoms, 108 k-points, spin-polarised): from 38 s (bands at 38 k-points) to 3.6 min (bands at 320 k-points) on 16 vCPUs (Intel Xeon), summing to 7.1 min.", "BoltzTraP2, band interpolation and Boltzmann transport (20 atoms, 6 bands, 38 irreducible k-points): 3 s on 4 vCPUs (AMD EPYC).", "Together these used 1.9 vCPU-hours."]}}